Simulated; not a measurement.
{"formula": "Sr2Ca6Mn8O21", "space_group": "P1", "property": "electric field gradients and quadrupole couplings", "method": {"name": "r²SCAN+U (U = 1.7 eV on Mn)", "program": "dft", "known_error": "In our tests on 74 crystals, none a known magnet or with a U, 83 quadrupole couplings lay typically 10% from the measured ones, but small ones can be far off, and in four salts with nearly degenerate d orbitals Fe's Mössbauer splittings were mostly 1.6 to 3 times too large."}, "notes": ["The gradients are those of the magnetic state, whose order, uneven filling of the orbitals or slight distortion can give a site a gradient or an asymmetry that the structure's symmetry forbids. An NQR line leaves out the hyperfine field of that order, which would split it.", "The remaining notes are on the crystal's structure and ground state.", "r²SCAN+U can choose the wrong magnetic order, or give one to a crystal that really has none."], "caution": "Some of these results are doubtful; see the notes after them.", "structure": {"cell": {"a": 7.535, "b": 7.548, "c": 7.789, "alpha": 90.16, "beta": 93.13, "gamma": 90.5}, "sites": [["Sr", "1a", 0.005, 0.0012, -0.0061], ["Sr", "1a", 0.0226, 0.0093, 0.4808], ["Ca", "1a", 0.007, 0.4881, 0.4895], ["Ca", "1a", 0.4912, 0.5066, 0.9717], ["Ca", "1a", 0.4939, 0.0352, 0.9736], ["Ca", "1a", 0.5035, 0.0454, 0.4962], ["Ca", "1a", 0.4978, 0.5113, 0.4833], ["Ca", "1a", 1.0102, 0.4954, 0.9899], ["Mn", "1a", 0.2517, 0.7549, 0.7318], ["Mn", "1a", 0.259, 0.262, 0.2335], ["Mn", "1a", 0.263, 0.264, 0.7332], ["Mn", "1a", 0.283, 0.7609, 0.2431], ["Mn", "1a", 0.7274, 0.7567, 0.2286], ["Mn", "1a", 0.7483, 0.2644, 0.7399], ["Mn", "1a", 0.7552, 0.7523, 0.7519], ["Mn", "1a", 0.7616, 0.2612, 0.2419], ["O", "1a", 0.0107, 0.3008, 0.2334], ["O", "1a", 0.2024, 0.7219, 0.4692], ["O", "1a", 0.1993, 0.5028, 0.7613], ["O", "1a", 0.2991, 0.5105, 0.2041], ["O", "1a", 0.2454, 0.2377, 0.9755], ["O", "1a", 0.2515, 0.2846, 0.4888], ["O", "1a", 0.23, 0.009, 0.2557], ["O", "1a", 0.2895, 0.012, 0.7097], ["O", "1a", 0.296, 0.785, -0.0041], ["O", "1a", 0.5037, 0.7019, 0.7293], ["O", "1a", 0.5061, 0.3063, 0.7347], ["O", "1a", 0.512, 0.2257, 0.2379], ["O", "1a", 0.5336, 0.7889, 0.3568], ["O", "1a", 0.7154, 0.0074, 0.7607], ["O", "1a", 0.7818, 0.2307, 0.5027], ["O", "1a", 0.7952, 0.9981, 0.226], ["O", "1a", 0.7622, 0.2856, 0.9842], ["O", "1a", 0.7446, 0.5186, 0.2967], ["O", "1a", 0.8088, 0.5057, 0.7106], ["O", "1a", 0.7993, 0.7151, 0.0097], ["O", "1a", 1.0015, 0.8049, 0.7307]], "relaxed_in": "r²SCAN+U (U = 1.7 eV on Mn)", "starting_structure": "a calculated one from the Materials Project"}, "values": {"sites": null}, "ground_state": {"method": "r²SCAN+U", "program": "dft", "energy_above_hull_meV_per_atom": 101, "magnetic_order": "ferromagnetic", "kind_of_order_is_decided_in_this_method": false}, "notes_on_the_results": {"notes": ["The gradients are for atoms at rest. Vzz is the tensor's principal value of largest size, in 10²¹ V/m², and η its asymmetry. C_Q is the size of eQVzz/h, for ⁵⁵Mn, which has spin 5/2 and Q = +330 mb (Stone, IAEA, INDC(NDS)-0833, 2021). A site's number counts its element's sites in the structure's order. None is given as a value, since a gradient at Mn didn't settle.", "The gradient at Mn1 didn't settle, since its Vzz of about +0.93 changes by 0.26 on a coarser mesh of k-points.", "At Mn2, Vzz = −2.65 towards a neighbouring O and η = 0.30, so ⁵⁵Mn has C_Q = 21.2 MHz and its highest NQR line at 6.24 MHz. A coarser mesh of k-points changes it by 6%.", "At Mn3, Vzz = +5.11 towards a neighbouring O and η = 0.14, so ⁵⁵Mn has C_Q = 40.8 MHz and its highest NQR line at 12.2 MHz.", "At Mn4, Vzz = +2.26 at 50° to its shortest bond (to O) and η = 0.36, so ⁵⁵Mn has C_Q = 18.0 MHz and its highest NQR line at 5.28 MHz.", "At Mn5, Vzz = +9.63 at 73° to its shortest bond (to O) and η = 0.55, so ⁵⁵Mn has C_Q = 76.8 MHz and its highest NQR line at 21.9 MHz.", "At Mn6, Vzz = +4.61 towards a neighbouring O and η = 0.67, so ⁵⁵Mn has C_Q = 36.8 MHz and its highest NQR line at 10.3 MHz.", "At Mn7, Vzz = −1.10 at 30° to its shortest bond (to O) and η = 0.80, so ⁵⁵Mn has C_Q = 8.77 MHz and its highest NQR line at 2.40 MHz.", "At Mn8, Vzz = +2.77 towards a neighbouring O and η = 0.86, so ⁵⁵Mn has C_Q = 22.1 MHz and its highest NQR line at 5.98 MHz. A coarser mesh of k-points changes it by 18%.", "By Löwdin's projections, Mn3's d orbitals hold 5.11 electrons, and dxy + dx²−y² − (dxz + dyz)/2 − dz² is −0.14, with z along the axis of Vzz; Mn5's d orbitals hold 5.13 electrons, and dxy + dx²−y² − (dxz + dyz)/2 − dz² is −0.24, with z along the axis of Vzz; Mn6's d orbitals hold 5.09 electrons, and dxy + dx²−y² − (dxz + dyz)/2 − dz² is −0.14, with z along the axis of Vzz. These counts move charge from anions to cations, so they compare only between sites with like neighbours, and to about 0.03 electron. A positive imbalance makes Vzz more positive, but uneven p orbitals, which aren't counted, often outweigh it.", "Vzz at other sites: Sr1 +9.12, Sr2 +10.5, Ca1 +3.56, Ca2 −3.12 (with η = 0.99, so of unsure sign), Ca3 +3.10, Ca4 −2.04 (with η = 0.95, so of unsure sign), Ca5 −2.60 (with η = 1.00, so of unsure sign), Ca6 +4.08, O1 +9.76, O2 +9.11, O3 +8.75, O4 +8.55, O5 +8.98, O6 +9.45, O7 +9.25, O8 +8.94, O9 +8.58, O10 +9.05, O11 +12.9, O12 +9.22, O13 +5.54 (with η = 0.97, so of unsure sign), O14 +8.14, O15 +9.00, O16 +8.49, O17 +9.14, O18 +7.99, O19 +8.24, O20 +5.63 (with η = 0.92, so of unsure sign), O21 +9.33.", "At another element's site that isn't called unsure, a coarser mesh of k-points may change the gradient by up to a quarter, or by 0.04 × 10²¹ V/m² where it is small.", "The remaining notes are on the crystal's structure and ground state.", "The crystal's relaxation moved far from the starting structure.", "The magnetic order is undecided, since the lowest states are too close to rank with confidence.", "The electrons with a U may settle in several states, and this is the lowest that a search found in this cell.", "The crystal comes out as a metal with its U, which suits insulators: a U favours moments, and an order of charges or orbitals that would open a gap can be missed."]}, "run_times": {"this_property": ["r²SCAN+U single point with electric field gradients, 2 runs (37 atoms, spin-polarised): 6.0 min (128 k-points) and 17 min (240 k-points) on 16 vCPUs.", "r²SCAN+U single point (37 atoms, 200 k-points, spin-polarised): 15 min on 16 vCPUs (AMD EPYC).", "Together these used 10 vCPU-hours."]}}